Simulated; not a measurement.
{"formula": "Rb3ScF6", "space_group": "Fm-3m", "property": "infrared spectrum", "method": {"name": "r²SCAN, from the harmonic vibrations at Γ and the Born charges", "program": "dft", "known_error": "In our tests of r²SCAN on 200 measured infrared and Raman lines of 41 crystals, half of the frequencies were within 1.6% and nine in ten within 7%, soft ones worst, but no intensity was compared with a measurement."}, "notes": ["By symmetry, the optical modes are A1g + Eg + 2T2g, seen in Raman spectra alone; 4T1u, seen in infrared spectra alone; and T1g + T2u, seen in neither.", "Only a few kinds of bond are examined in naming a mode's motion, so it may also stretch others.", "The lines are at their harmonic, transverse frequencies, and a negative one is imaginary. Stability away from Γ wasn't calculated. Intensities are areas, averaged over directions and for a mole of the formula as it's written. A relative one has the largest as 100, and is null where symmetry forbids the line. Only the main shares of the kinetic energy are given.", "The remaining notes are on the crystal's structure and ground state.", "The gap of a halide in r²SCAN is typically 25 to 35% too narrow, by our tests."], "caution": "Some of these results are doubtful; see the notes after them.", "structure": {"cell": {"a": 9.254}, "sites": [["Rb", "4a", 0, 0, 0], ["Rb", "8c", 0.25, 0.25, 0.25], ["Sc", "4b", 0.5, 0.5, 0.5], ["F", "24e", 0.2828, 0, 0]], "relaxed_in": "r²SCAN", "starting_structure": "a calculated one from the Open Quantum Materials Database"}, "values": {"infrared_active_lines": 4, "strongest_line_cm-1": null, "as_calculated_for_the_unstable_structure": {"strongest_line_cm-1": 480, "its_intensity_km_per_mol": 1756, "total_intensity_km_per_mol": 2359, "highest_polar_longitudinal_frequency_cm-1": 557, "lines": [{"frequency_cm-1": -90, "symmetry": "T1g", "relative_intensity": null, "raman_active": false, "kinetic_energy": "F 100%", "motion": "turns ScF₆ groups"}, {"frequency_cm-1": -7, "symmetry": "T1u", "relative_intensity": 19, "raman_active": false, "kinetic_energy": "Rb 59%, F 36%"}, {"frequency_cm-1": 31, "symmetry": "T2g", "relative_intensity": null, "raman_active": true, "kinetic_energy": "Rb 97%"}, {"frequency_cm-1": 82, "symmetry": "T2u", "relative_intensity": null, "raman_active": false, "kinetic_energy": "F 100%", "motion": "bends ScF₆ groups"}, {"frequency_cm-1": 123, "symmetry": "T1u", "relative_intensity": 12, "raman_active": false, "kinetic_energy": "Rb 71%, F 29%"}, {"frequency_cm-1": 208, "symmetry": "T2g", "relative_intensity": null, "raman_active": true, "kinetic_energy": "F 97%", "motion": "bends ScF₆ groups"}, {"frequency_cm-1": 256, "symmetry": "T1u", "relative_intensity": 4, "raman_active": false, "kinetic_energy": "F 50%, Sc 42%", "motion": "bends ScF₆ groups"}, {"frequency_cm-1": 419, "symmetry": "Eg", "relative_intensity": null, "raman_active": true, "kinetic_energy": "F 100%", "motion": "stretches Sc–F antisymmetrically"}, {"frequency_cm-1": 480, "symmetry": "T1u", "relative_intensity": 100, "raman_active": false, "kinetic_energy": "F 58%, Sc 42%", "motion": "stretches Sc–F antisymmetrically"}, {"frequency_cm-1": 530, "symmetry": "A1g", "relative_intensity": null, "raman_active": true, "kinetic_energy": "F 100%", "motion": "stretches Sc–F symmetrically"}]}}, "ground_state": {"method": "r²SCAN", "program": "dft", "energy_above_hull_meV_per_atom": 30, "magnetic_order": "none"}, "notes_on_the_results": {"notes": ["No line or strength counts as a value, since the structure is unstable.", "The Born charges, as means over directions and each element's atoms, are 1.23 for Rb, 3.36 for Sc and −1.18 for F. A line's dipole needn't follow from the mean Born charges, since their principal values run from −1.81 to −0.86 for F.", "An imaginary frequency means that in r²SCAN the crystal would distort along that vibration. Moving the atoms along the vibration at 90i cm⁻¹ would lower the space group to I4/m, R-3 or C2/m, or further, depending on how its components are combined.", "The remaining notes are on the crystal's structure and ground state.", "The crystal lies 30 meV per atom above another structure of this formula, one built by analogy with a form of Na₃ScF₆, in space group P2_1/c."]}, "run_times": {"this_property": ["r²SCAN DFPT Γ-point phonons, permittivity and Born charges with their ground state (10 atoms, 4×4×4 k-mesh, further k-points of its own for the field's response): 17 s on 16 vCPUs (AMD EPYC)."]}}